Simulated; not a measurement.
{"formula": "C10H12Cl2CuN4O2", "space_group": "P-1", "property": "magnetic ground state among collinear orders", "method": {"name": "r²SCAN+rVV10", "program": "dft", "known_error": "On insulators without a U in our tests, it told rightly whether a magnet has a net moment or is an antiferromagnet in 124 of 135, missed measured ordered moments by 0.4 μB on average, and gave an order to 9 of 22 that really have none. Its competing phases and elements may have used any of our builds. Put on one zero, their energies agreed within 0.13 meV per atom in nine of ten, but about one magnetic run in fifty ended in another state."}, "notes": ["The moments are spins alone, and a site's is that within a sphere whose radius is about 0.4 of its atom's shortest bond.", "A label such as O1 counts that element's sites, in the structure's order.", "r²SCAN binds monovalent Cu in oxides too weakly against divalent Cu and the metal, by about 0.1 eV for each Cu atom in our test against measurement. So it makes Cu₂O unstable against CuO and Cu, though the real one is stable. r²SCAN binds monovalent Cu in halides too weakly against divalent Cu and the metal, by 0.3 to 0.5 eV for each Cu atom in our tests against measurement. So it makes the real CuCl, CuBr and CuI unstable, and halides with less Cu too stable.", "Without a U, the gap in r²SCAN+rVV10 of a compound with moments on an open d shell can be several times too narrow."], "caution": "Some of these results are doubtful; see the notes after them.", "values": {"magnetic_order": "antiferromagnetic", "kind_of_order_is_decided_in_this_method": false, "net_moment_μB_per_formula_unit": 0.0, "site_moments_μB": {"Cu": [0.64, -0.64], "O1": [0.03, -0.03], "N2": [0.05, -0.05], "N3": [0.05, -0.05], "Cl1": [0.1, -0.1]}, "list_of_orders": [{"order": "spins opposed in all of the Cu–Cu pairs at 6.57 Å, none at 6.64 Å, none at 6.80 Å and none at 7.57 Å", "energy_meV_per_magnetic_atom": -0.6}, {"order": "spins opposed in all of the Cu–Cu pairs at 6.57 Å, all at 6.64 Å, none at 6.80 Å and all at 7.57 Å", "energy_meV_per_magnetic_atom": -0.6}, {"order": "spins opposed in all of the Cu–Cu pairs at 6.57 Å, all at 6.64 Å, none at 6.80 Å and none at 7.57 Å", "energy_meV_per_magnetic_atom": -0.6}, {"order": "spins opposed in all of the Cu–Cu pairs at 6.57 Å, none at 6.64 Å, none at 6.80 Å and all at 7.57 Å", "energy_meV_per_magnetic_atom": -0.6}, {"order": "the ground state's order (spins opposed in all of the Cu–Cu pairs at 6.57 Å, all at 6.64 Å, all at 6.80 Å and all at 7.57 Å)", "energy_meV_per_magnetic_atom": -0.4}, {"order": "parallel spins", "energy_meV_per_magnetic_atom": 0}]}, "structure": {"cell": {"a": 7.881, "b": 8.044, "c": 11.317, "alpha": 73.57, "beta": 74.69, "gamma": 72.18}, "sites": [["Cu", "2i", 0.171, 0.2886, 0.2651], ["C", "2i", 0.0847, 0.1605, 0.697], ["C", "2i", 0.1353, 0.2335, 0.7762], ["C", "2i", 0.2011, 0.3496, 0.5227], ["C", "2i", 0.2219, 0.3716, 0.7231], ["C", "2i", 0.2592, 0.4301, 0.5938], ["C", "2i", 0.2606, 0.5554, 0.0301], ["C", "2i", 0.3116, 0.5881, 0.2127], ["C", "2i", 0.3173, 0.7093, 0.9626], ["C", "2i", 0.3717, 0.7419, 0.1519], ["C", "2i", 0.3745, 0.8031, 0.0238], ["O", "2i", 0.0198, 0.1445, 0.3908], ["O", "2i", 0.3401, 0.8032, 0.5664], ["N", "2i", 0.1152, 0.219, 0.5729], ["N", "2i", 0.221, 0.4057, 0.3905], ["N", "2i", 0.2584, 0.495, 0.1526], ["N", "2i", 0.2978, 0.5323, 0.3414], ["H", "2i", 0.0395, 0.1538, 0.4724], ["H", "2i", 0.0162, 0.0529, 0.7341], ["H", "2i", 0.1134, 0.8282, 0.6042], ["H", "2i", 0.1064, 0.1837, 0.8771], ["H", "2i", 0.213, 0.4786, -0.0129], ["H", "2i", 0.2612, 0.4336, 0.7818], ["H", "2i", 0.3275, 0.5363, 0.5497], ["H", "2i", 0.3154, 0.7549, 0.8633], ["H", "2i", 0.366, 0.8743, 0.4809], ["H", "2i", 0.3964, 0.8489, 0.6139], ["H", "2i", 0.4084, 0.8129, 0.2061], ["H", "2i", 0.4191, 0.9225, -0.0283], ["Cl", "2i", 0.0938, 0.2157, 0.1105], ["Cl", "2i", 0.4528, 0.0521, 0.3006]], "relaxed_in": "r²SCAN+rVV10", "starting_structure": "a measured one from the Crystallography Open Database"}, "ground_state": {"method": "r²SCAN+rVV10", "program": "dft", "energy_above_hull_meV_per_atom": 263}, "notes_on_the_results": {"notes": ["By their coarse meshes of k-points, the list's energies can be several meV off.", "The lowest orders that were compared lie within 1 meV per magnetic atom of each other, so in this method the crystal would order only below about 10 K, if at all, unless other pairs of spins couple more strongly.", "Its volume ends 6% smaller than in the measured structure from which it began. The calculation leaves out thermal and zero-point expansion.", "The magnetic order is undecided, since the lowest states are too close to rank with confidence. One of them has a net moment of 1.0 μB per formula unit, and the values are for another. Spins are opposed in all of the Cu–Cu pairs at 6.57 Å and in all at 6.64 Å. The spins form alternating (001) layers, 5.0 to 5.6 Å apart. With its spins parallel, the net moment is 1.00 μB per formula unit, which counts the spin outside the spheres too.", "This is the lowest state found from 17 collinear starts. The list's distances and energies, per Cu, are from rougher runs with fewer k-points, on the structure relaxed from parallel spins. With the full k-points, and relaxed only where that promised a gain, this state lies 0.4 meV per Cu below parallel spins. Relaxing this order promised next to no gain, so its structure is the one to which the parallel start relaxed. The order that is lowest in the list has no final run to set against this one, so the pattern of the opposed spins is in doubt. In the rougher runs, an opposed order at +0.2 meV per Cu has a gap in r²SCAN+rVV10 that is 0.06 eV wider than parallel spins'. The list leaves out further states, from −0.4 up."]}}